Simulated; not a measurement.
{"series": "XPS lines: one dangling bond's passivants (at H205, a dangling bond on O, backed by one Hf) in a stack of amorphous HfO₂ on monolayer WSe₂, by the passivant", "what_changes": "the passivant. The atom with the hole differs too, as each member says", "about": "These values are gathered from the members' own records, and the series may have further members that aren't given here. A pair of members is compared in the methods that have both. The methods disagree on it if two put it in opposite orders, each by more than any stated margin, and it's otherwise too close to tell if one is within that margin. Signs are counted likewise. A percentage is null where the mean size is within the margin. Agreement between methods doesn't show that they're right.", "quantities": [{"quantity": "the change that the defect makes in an atom's Hf 4f binding energy, in eV, with the defect in charge 0", "methods_and_checks": ["XPS binding energies by ΔSCF in VASP 6.6.1, with plane waves to 420 eV and PAW potentials, in the screened hybrid HSE06, the meta-GGA r²SCAN and the GGA PBEsol, each self-consistent. A binding energy is the total energy with one core electron taken from one atom, less the ground state's, with the atoms held. The valence electrons relax about the hole. The hole is spherical and has no spin, and the other core electrons are frozen, so there are no multiplets, spin–orbit splittings, satellites or widths. The structures were relaxed beforehand in our DFT code's HSE06 with D3(BJ). The runs have the one k-point (¼, ¼, ¼). The electron leaves the cell, and the hole's periodic images are removed by this study's own solution of Komsa and Pasquarello's model, with the layers' calculated optical permittivities. That leaves a lone hole at its nearest interface, with the thick layer on each side going on for ever, and with any layer of under 8.5 Å between them as it is. No layer has free carriers. That model has 0.9 Å of vacuum on each side of the monolayer, which best fitted the calculated potential about holes in such stacks. The defect has the lowest form that a search found near its site, from starts that were built by rule or proposed by learned potentials. It's named as it was built, and its bonds show what it became. Only a few of the added and near atoms have a hole. Most near ones were picked for a bond to an added atom or for the largest change of their potential in our DFT code, so they aren't typical. Each charge has the spin that a search for lower electronic states found in our DFT code, and keeps it with the hole. Of the charges that stayed at the defect, those given are up to three that HSE06 has lowest as the Fermi level crosses the gap of monolayer WSe₂, with the one at its top, and the neutral one of a bare O vacancy. None under −4 was tried, and those over +4 only for some impurities and added protons. The defect's own images are removed by that model too, with static permittivities, and its cell is lined up with the clean stack at the far atoms. Each binding energy is calculated as a difference from the same line in a gas. A shift uses no measured value. The valence edge of monolayer WSe₂ is the lone sheet's, at the layer's middle in the clean stack, in each functional's own bands, and a crystal's includes spin–orbit coupling. Its distance from this cell's last filled level is our DFT code's, with r²SCAN's for PBEsol. A measurement from the Fermi level is higher by that level's height over the edge. Against measurements, this study's HSE06 values (r²SCAN's at metals) were off on average by 0.32 eV (28.4%) in 55 shifts of atoms at interfaces or defects (with the right sign in 50 of the 51 of 0.3 eV or more), 0.33 eV (12.1%) in 16 shifts between layers (with the right sign in 16 of the 16 of 0.3 eV or more) and 0.42 eV (42% of a typical shift of 1 eV) in 38 lines counted from another element's or from a metal's Fermi level. Our marks are 25% with nine right signs in ten for each of the first two groups, and 0.5 eV for the third. By those, the first misses. Without GeO₂'s values, whose miss led us to change Ge's PAW file, the first group was 0.29 eV (26.6%) off, and the first misses. 49 more measured values have no calculated one. A measured peak's assignment to a bonding is itself often inferred, and some were measured on another shell, as Ga's and Ge's 3d. As a test of the frozen core, HSE06's shifts between gas molecules were set against all-electron ΔSCF in PySCF: Hf 4f was, on average over 3 shifts, 0.29 eV (21%) too large. Each value is one atom's, in one small model, and atoms of one bonding differ by a few tenths of an eV in a glass. The core is frozen but for the hole."], "members": [{"member": "a dangling bond on O, backed by one Hf, with Cl in place of the O (built at H205 and O195), 1.2 Å into the amorphous HfO₂ from interface 1: Hf51, bonded to the added Cl, with bonds to seven O and one Cl", "HSE06": 0.25, "r²SCAN": 0.24, "PBEsol": 0.22}, {"member": "a dangling bond on O, backed by one Hf, with F in place of the O (built at H205 and O195), 1.3 Å into the amorphous HfO₂ from interface 1: Hf51, bonded to the added F, with bonds to seven O and one F", "HSE06": 0.35, "r²SCAN": 0.33, "PBEsol": 0.31}], "agreement": {"margin": 0.1, "all methods": {"on_each_member's_sign": {"agree": 2, "disagree": 0}, "on_each_pair's_order": {"agree": 0, "disagree": 0, "too_close_to_tell": 1}}, "r²SCAN against HSE06": {"on_each_member's_sign": {"agree": 2, "disagree": 0}, "on_each_pair's_order": {"agree": 0, "disagree": 0, "too_close_to_tell": 1}, "mean_difference": -0.015, "mean_absolute_difference_as_percent_of_the_mean_size": 5.0, "mean_absolute_difference_in_changes_between_members_as_percent_of_their_mean_size": null}, "PBEsol against HSE06": {"on_each_member's_sign": {"agree": 2, "disagree": 0}, "on_each_pair's_order": {"agree": 0, "disagree": 0, "too_close_to_tell": 1}, "mean_difference": -0.035, "mean_absolute_difference_as_percent_of_the_mean_size": 11.7, "mean_absolute_difference_in_changes_between_members_as_percent_of_their_mean_size": null}}}, {"quantity": "the change that the defect makes in an atom's O 1s binding energy, in eV, with the defect in charge 0", "methods_and_checks": ["XPS binding energies by ΔSCF in VASP 6.6.1, with plane waves to 420 eV and PAW potentials, in the screened hybrid HSE06, the meta-GGA r²SCAN and the GGA PBEsol, each self-consistent. A binding energy is the total energy with one core electron taken from one atom, less the ground state's, with the atoms held. The valence electrons relax about the hole. The hole is spherical and has no spin, and the other core electrons are frozen, so there are no multiplets, spin–orbit splittings, satellites or widths. The structures were relaxed beforehand in our DFT code's HSE06 with D3(BJ). The runs have the one k-point (¼, ¼, ¼). The electron leaves the cell, and the hole's periodic images are removed by this study's own solution of Komsa and Pasquarello's model, with the layers' calculated optical permittivities. That leaves a lone hole at its nearest interface, with the thick layer on each side going on for ever, and with any layer of under 8.5 Å between them as it is. No layer has free carriers. That model has 0.9 Å of vacuum on each side of the monolayer, which best fitted the calculated potential about holes in such stacks. The defect has the lowest form that a search found near its site, from starts that were built by rule or proposed by learned potentials. It's named as it was built, and its bonds show what it became. Only a few of the added and near atoms have a hole. Most near ones were picked for a bond to an added atom or for the largest change of their potential in our DFT code, so they aren't typical. Each charge has the spin that a search for lower electronic states found in our DFT code, and keeps it with the hole. Of the charges that stayed at the defect, those given are up to three that HSE06 has lowest as the Fermi level crosses the gap of monolayer WSe₂, with the one at its top, and the neutral one of a bare O vacancy. None under −4 was tried, and those over +4 only for some impurities and added protons. The defect's own images are removed by that model too, with static permittivities, and its cell is lined up with the clean stack at the far atoms. Each binding energy is calculated as a difference from the same line in a gas, and put on an absolute scale by the measured O 1s at 539.9 eV in H₂O (as given in Huang, J. Chem. Theory Comput., 20, 7990, 2024). A shift uses no measured value. The valence edge of monolayer WSe₂ is the lone sheet's, at the layer's middle in the clean stack, in each functional's own bands, and a crystal's includes spin–orbit coupling. Its distance from this cell's last filled level is our DFT code's, with r²SCAN's for PBEsol. A measurement from the Fermi level is higher by that level's height over the edge. Against measurements, this study's HSE06 values (r²SCAN's at metals) were off on average by 0.32 eV (28.4%) in 55 shifts of atoms at interfaces or defects (with the right sign in 50 of the 51 of 0.3 eV or more), 0.33 eV (12.1%) in 16 shifts between layers (with the right sign in 16 of the 16 of 0.3 eV or more) and 0.42 eV (42% of a typical shift of 1 eV) in 38 lines counted from another element's or from a metal's Fermi level. Our marks are 25% with nine right signs in ten for each of the first two groups, and 0.5 eV for the third. By those, the first misses. Without GeO₂'s values, whose miss led us to change Ge's PAW file, the first group was 0.29 eV (26.6%) off, and the first misses. 49 more measured values have no calculated one. A measured peak's assignment to a bonding is itself often inferred, and some were measured on another shell, as Ga's and Ge's 3d. Of the shifts in the first two groups, O's 12 were 0.50 eV (32.1%) off. As a test of the frozen core, HSE06's shifts between gas molecules were set against all-electron ΔSCF in PySCF: O 1s was, on average over 15 shifts, 0.02 eV (1%) off. Each value is one atom's, in one small model, and atoms of one bonding differ by a few tenths of an eV in a glass. The core is frozen but for the hole."], "members": [{"member": "a dangling bond on O, backed by one Hf, with Cl in place of the O (built at H205 and O195), 1.2 Å into the amorphous HfO₂ from interface 1: O158, 3.0 Å from the defect's centre, with bonds to two Hf", "HSE06": -0.25, "r²SCAN": -0.25, "PBEsol": -0.24}, {"member": "a dangling bond on O, backed by one Hf, with F in place of the O (built at H205 and O195), 1.3 Å into the amorphous HfO₂ from interface 1: O158, 3.0 Å from the defect's centre, with bonds to two Hf", "HSE06": -0.18, "r²SCAN": -0.18, "PBEsol": -0.18}], "agreement": {"margin": 0.1, "all methods": {"on_each_member's_sign": {"agree": 2, "disagree": 0}, "on_each_pair's_order": {"agree": 0, "disagree": 0, "too_close_to_tell": 1}}, "r²SCAN against HSE06": {"on_each_member's_sign": {"agree": 2, "disagree": 0}, "on_each_pair's_order": {"agree": 0, "disagree": 0, "too_close_to_tell": 1}, "mean_difference": 0.0, "mean_absolute_difference_as_percent_of_the_mean_size": 0.0, "mean_absolute_difference_in_changes_between_members_as_percent_of_their_mean_size": null}, "PBEsol against HSE06": {"on_each_member's_sign": {"agree": 2, "disagree": 0}, "on_each_pair's_order": {"agree": 0, "disagree": 0, "too_close_to_tell": 1}, "mean_difference": 0.005, "mean_absolute_difference_as_percent_of_the_mean_size": 2.3, "mean_absolute_difference_in_changes_between_members_as_percent_of_their_mean_size": null}}}]}